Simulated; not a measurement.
{"formula": "CaZn3Si", "space_group": "Imma", "property": "Bader charges", "method": {"name": "r²SCAN, with Bader's analysis of the density", "program": "our DFT code", "known_error": "In our tests on over 100 crystals, our DFT code's and VASP's mean charges of an element differed by 0.01 e in the median, and by about 0.3 e at most, in perchlorates, where our DFT code's match a calculation with all the electrons."}, "notes": ["Sites are numbered by element in the order of the structure's list, and are given only where an element's atoms differ by 0.05 e or more.", "A Bader charge is not an oxidation state: in a salt it's usually smaller, and in an alloy it also counts how the atoms share the space.", "Our own script averages the atoms' charges, and gives any maximum of the density on a bond between two like atoms of a non-metal or metalloid to those atoms.", "Electrons between the atoms, as in an electride, count as an atom's unless the density has a maximum there."], "structure": {"cell": {"a": 4.033, "b": 4.1, "c": 21.976}, "sites": [["Ca", "4e", 0, 0.25, 0.0897], ["Zn", "4e", 0, 0.25, 0.2901], ["Zn", "4e", 0, 0.25, 0.5291], ["Zn", "4e", 0, 0.25, 0.7948], ["Si", "4e", 0, 0.25, 0.6401]], "relaxed_in": "r²SCAN", "starting_structure": "a calculated one from the Alexandria database"}, "values": {"mean_charges_e": {"Ca": 1.38, "Zn": -0.17, "Si": -0.88}, "charges_of_unlike_sites_e": {"Zn1": -0.03, "Zn2": -0.54, "Zn3": 0.08}, "mean_basin_volumes_Å3": {"Ca": 14.0, "Zn": 18.0, "Si": 22.8}}, "ground_state": {"method": "r²SCAN", "program": "our DFT code", "energy_above_hull_meV_per_atom": 100, "magnetic_order": "none"}, "run_times": {"this_property": ["Our DFT code, r²SCAN single point with Bader charges (10 atoms, 560 k-points): 36 s on 4 vCPUs (AMD EPYC)."]}}